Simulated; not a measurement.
{"formula": "BaAl2Sb2O7", "space_group": "R32", "property": "Seebeck coefficient against doping and temperature", "of": {"carriers": "electrons"}, "method": {"name": "Boltzmann equation at a constant relaxation time, on HSE06's bands with spin–orbit coupling, as our own script fitted them to its levels and r²SCAN's", "program": "The DFT code and BoltzTraP2 26.3.1", "known_error": "In our only tests with gaps over 1 eV in r²SCAN, on three oxides and TiCoSb, whose gaps reach 2.2 eV, it fell short of all 14 measured coefficients, typically by a third. Our checks add no k-points between the lines that a note describes, so a value can occasionally be off by several times what they show, above all where many bands cross near an edge, as in a supercell."}, "notes": ["Each mass is that of one parabolic band with as many electrons and the same conductivity or Seebeck coefficient.", "While one sign of carrier conducts, the coefficient depends on how the relaxation time changes with energy, and not on its length. The second set of values has scattering in proportion to the density of states, which in doped crystals missed measurements by more, nearly always falling short, and sometimes had the wrong sign.", "The highest power factor is sought among the dopings of 10¹⁷ to 10²¹ per cm³ that give the coefficient the carriers' own sign, and leave the Fermi level within 0.5 eV of the gap.", "Doping only moves the Fermi level in the static crystal's bands, which is crude at 10²¹ per cm³. Phonon drag and polarons are left out, and whether the crystal can be so doped or so heated isn't calculated.", "The remaining notes are on the crystal's structure and ground state.", "The gap in r²SCAN is typically 20 to 30% too narrow, by our tests."], "caution": "Some of these results are doubtful; see the notes after them.", "structure": {"cell": {"a": 5.461, "c": 24.014}, "sites": [["Ba", "3a", 0, 0, 0], ["Al", "6c", 0, 0, 0.4286], ["Sb", "6c", 0, 0, 0.2205], ["O", "3b", 0, 0, 0.5], ["O", "18f", -0.0001, 0.5899, 0.0691]], "relaxed_in": "r²SCAN", "starting_structure": "a calculated one from the Materials Project"}, "values": {"net_doping_per_cm3": [1e+18, 1e+19, 1e+20, 1e+21], "seebeck_coefficient_microvolt_per_K": {"300 K": [-603, -405, -207, -43], "600 K": [-664, -466, -268, -81], "900 K": [-699, -500, -302, -109]}, "seebeck_coefficient_with_scattering_by_density_of_states_microvolt_per_K": {"300 K": [-596, -398, -201, -37], "600 K": [-656, -458, -260, -71], "900 K": [-687, -489, -290, -94]}, "seebeck_coefficient_by_axis_microvolt_per_K": {"a": {"300 K": [-603, -405, -207, -43], "600 K": [-664, -466, -267, -81], "900 K": [-698, -500, -302, -109]}, "c": {"300 K": [-604, -405, -209, -48], "600 K": [-670, -471, -274, -91], "900 K": [-714, -516, -319, -138]}}, "conductivity_over_relaxation_time_1e18_per_ohm_m_s": {"300 K": [0.033, 0.33, 3.3, 30], "600 K": [0.031, 0.31, 3.1, 29], "900 K": [0.03, 0.3, 3.0, 28]}, "conductivity_over_relaxation_time_by_axis_1e18_per_ohm_m_s": {"a": {"300 K": [0.049, 0.49, 4.8, 44], "600 K": [0.047, 0.47, 4.6, 43], "900 K": [0.045, 0.45, 4.4, 41]}, "c": {"300 K": [0.001, 0.01, 0.1, 1.0], "600 K": [0.001, 0.01, 0.1, 1.0], "900 K": [0.001, 0.01, 0.1, 1.0]}}, "fermi_level_above_the_conduction_band_bottom_eV": {"300 K": [-0.13, -0.07, 0.0, 0.16], "600 K": [-0.29, -0.17, -0.05, 0.16], "900 K": [-0.48, -0.3, -0.11, 0.15]}, "conductivity_mass_in_electron_masses": {"300 K": [0.86, 0.86, 0.86, 0.94], "600 K": [0.9, 0.9, 0.9, 0.97], "900 K": [0.94, 0.94, 0.94, 1.0]}, "seebeck_mass_in_electron_masses": {"300 K": [2.3, 2.3, 2.2, 1.4], "600 K": [1.9, 1.9, 1.8, 1.4], "900 K": [1.6, 1.6, 1.6, 1.3]}, "highest_power_factor_over_relaxation_time_1e10_W_per_m_K2_s": {"300 K": 15, "600 K": 28, "900 K": 40}, "doping_at_that_power_factor_per_cm3": {"300 K": 2e+20, "600 K": 3e+20, "900 K": 4e+20}, "seebeck_coefficient_at_that_power_factor_microvolt_per_K": {"300 K": -169, "600 K": -170, "900 K": -174}, "gap_of_these_bands_eV": 4.43}, "ground_state": {"method": "r²SCAN", "program": "dft", "energy_above_hull_meV_per_atom": 2, "magnetic_order": "none"}, "notes_on_the_results": {"notes": ["The bands are r²SCAN's, corrected by a fit to HSE06's own levels at 39 k-points. Near the edges the fit misses a point that is left out of it by about 2 meV, on average.", "The bands have a gap of 4.43 eV, against a gap of 3.77 eV in r²SCAN with spin–orbit coupling.", "Within 0.3 eV of their bottom, the conduction bands have minima at a point near k = (0.33, 0.35, 0.2) (2 valleys). Here k is in the reciprocal axes of the conventional cell. Valleys with a barrier of under 15 meV between them count as one. Where two bands cross, the interpolation can make the crossing look like a valley.", "The sums count the calculated bands' states within 1.2 eV of the band edges, with BoltzTraP2's limit on the Fermi function's argument (fd._FD_XMAX) set to 60. For the second set, our script finds the mean squared velocity at each energy in bins of 0.005 meV, on up to eight randomly shifted k-meshes.", "BoltzTraP2 interpolated the bands from 335 k-points that symmetry leaves distinct, and misses further points near the edges by about 1 meV. The crystal's lattice planes lie up to 8.0 Å apart, so each k-point near a band edge was put on a line of 16 across the zone, at right angles to those planes. As a check, the sums were repeated with lines of half as many, and with a Fourier series that is smoother from one line to the next, each time with other random shifts. That changes the given tables of Seebeck coefficients and conductivities by 1% or less, with a coefficient's size taken as at least 86 μV/K and at most 500.", "The values without an axis are for grains of all orientations side by side. It can conduct under 5% as well along c as it does at best, so the coefficient there is of little use."]}, "run_times": {"this_property": ["r²SCAN+SOC single point with band energies, 5 runs (12 atoms, 49 k-points): from 22 s (bands at 28 k-points) to 59 s (bands at 100 k-points) on 16 vCPUs, summing to 3.3 min.", "r²SCAN+SOC single point with band energies, 2 runs (12 atoms, 49 k-points): 22 s (bands at 4 k-points) and 25 s (bands at 5 k-points) on 4 vCPUs (AMD EPYC).", "Gaussian-process model of a hybrid's correction to the bands, 3 runs: 2 s each on 4 vCPUs (AMD EPYC), summing to 6 s.", "HSE06+SOC single point with band energies, 2 runs (12 atoms, 25 k-points, light settings): 3.2 min (bands at 19 k-points) and 3.2 min (bands at 15 k-points) on 16 vCPUs (AMD EPYC).", "BoltzTraP2, band interpolation and Boltzmann transport, 3 runs (12 atoms, 14 bands): from 31 s to 36 s (both of those: 335 irreducible k-points) on 4 vCPUs (AMD EPYC), summing to 98 s.", "BoltzTraP2, band interpolation and search for valleys (12 atoms, 14 bands, 142 irreducible k-points): 5 s on 4 vCPUs (AMD EPYC).", "Together these used 2.8 vCPU-hours."]}}